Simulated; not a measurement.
{"defect": "a vacancy of O", "passivant": "F", "place": "0.6 Å into the amorphous ZrO₂ from interface 1, amorphous ZrO₂ under amorphous Al₂O₃", "stack": "amorphous ZrO₂ on amorphous Al₂O₃", "series": ["the passivants of one O vacancy (at O210, a vacancy of O) in a stack of amorphous ZrO₂ on amorphous Al₂O₃, by the passivant", "F at the O vacancy of amorphous ZrO₂ in a stack of amorphous ZrO₂ on amorphous Al₂O₃, by its depth at interface 1, amorphous ZrO₂ under amorphous Al₂O₃"], "model": "The clean cell has 250 atoms and is 11.0 × 11.0 Å in the plane. It repeats 12 Å of amorphous ZrO₂ and 11 Å of amorphous Al₂O₃, with no vacuum. The periodic stack has 12 Å of amorphous ZrO₂ and 11 Å of amorphous Al₂O₃, with two abrupt interfaces and no hydrogen. Both glasses were melted and quenched together, with walls to keep their cations from mixing, on the learned potential NEP89, and then annealed on the learned potential PET-MAD, while a restraint kept the layers from polarising along the normal. This one was chosen from 8 that r²SCAN relaxed, by their energies, gaps, built-in fields and odd coordinations. It was made with Hf, of which Zr then replaced all. r²SCAN aged it by keeping whichever of 294 local disturbances lowered it, and relaxed its atoms and its period at a fixed area. The glass rearranged a little on that replacement, with atoms moving by up to 1.3 Å. It is one model of many possible local structures.", "method": "Plane-wave PAW DFT in our DFT code, with waves that fade out about a cutoff of 510 eV and end at 561, the one k-point (¼, ¼, ¼) and 0.01 eV of Gaussian smearing. The meta-GGA r²SCAN and the screened hybrid HSE06 each relaxed all the atoms, at a fixed lattice. The learned potential PET-MAD, which knows no charge, relaxed 34 starts of the bare defect and 46 with the passivant, and proposed their forms. Rough neutral single points, and then the relaxed states' orbitals, suggested which charges could be stable with the Fermi level between about -0.2 and 5.4 eV on HSE06's scale below. No charge past ±4 was tried, nor past ±2 in a cell that differs from the clean one only by an O atom or an added H. r²SCAN relaxed the likeliest forms, and any that were built by rule, with the charge +2, +1, 0, −1 or −2 when bare and +3, +2, +1 or 0 with the passivant. In each charge that the bare defect or the passivated one held, it also relaxed any new form among the lowest two that another learned potential found from those forms and 32 or more distortions. For the bare and the passivated defect that search had two rounds, whose starts and forms are counted together, repeats included. The second had more and other distortions, and handed up to twice as many forms to r²SCAN. HSE06 relaxed the lowest of them, and further starts. Each charge's lowest state was then solved again with a free spin and a search for lower electronic states. A charge counts only if it stays at the defect, and its periodic images are removed by this study's own solution of Komsa and Pasquarello's model for layered dielectrics. The single points are only of the charges that HSE06 holds. So small a cell can't show a shallow level. A layer's band edges are calculated apart, in the same functional on a k-mesh, and lined up by the potential at its inner atoms. They are the bulk material's, and lack a thin layer's confinement, though a monolayer's are those of the lone sheet. A crystal's have r²SCAN's shift from spin–orbit coupling, which nothing else has, and a glass's lie in the tails of its bands. No energy has vibrations or temperature.", "known_errors": "Against 10 measured activation energies of H₂'s reaction with dangling bonds and of the H's loss, with zero-point terms, HSE06 was 0.35 eV off on average (16% of their size). That missed our marks, but beat predicting no change between like cases. The others' mean misses were: HISS 0.36 eV (17%), r²SCAN 0.39 eV (18%). At the Si and Ge of a channel, its barriers counted from H₂ in the gas were on average 0.33 eV too low (21%), and its energies to free an H atom 0.48 eV too high (18%). Some of the measured barriers count from H₂ dissolved in the oxide, which could move that first error by 0.1 eV (6%) either way. Those are all in Si, SiGe, SiC or SiO₂, and no other material's, passivant's or step's energy was checked. r²SCAN's anharmonic X–H stretches were on average 2.6% from 12 measured ones, some of them on free surfaces. That failed our check, as it did no better between like cases than predicting no change. Against 10 measured levels of dangling bonds at Si and SiC under SiO₂, HSE06 was 0.58 eV off on average (28% of the gap). That failed our check, as it did no better between like cases than predicting no change. On Si its +1/0 levels were on average 0.31 eV too low (28%), and its 0/−1 levels 0.13 eV too high (12%). On SiC those of a C adatom over a second-layer C, which may not be the measured centre, were 2.01 eV too high (62%). Against 46 measured levels of main-group defects in bulk crystals, placed in the middle of such stacks' channels, HSE06 gave a value for 43, and was 0.13 eV off on average (7% of the gap). That missed our marks, but beat predicting no change between like cases. Against 24 measured levels of transition metals placed likewise, HSE06 was 0.18 eV off on average (13% of the gap). That passed our check. Against 9 measured levels in insulators, which are less surely assigned, HSE06 gave a value for 7, and was 0.54 eV off on average (8% of the insulator's calculated gap), mostly too low. That missed our marks, but beat predicting no change between like cases. Against 36 measured valence offsets at insulators, HSE06 was 0.73 eV off on average (36% of their size), mostly too low. That missed our marks, but beat predicting no change between like cases. HSE06's isotropic hyperfine couplings were a median of 22% from 9 measured ones. That missed our marks, but beat predicting no change between like cases. A 4×4 k-mesh moved r²SCAN's formation energies of seven defects by up to 0.03 eV (about 1%) in a stack on Si that is 12 Å wide, and a Si vacancy's by 0.18 eV (about 5%) in one of 11 Å. The search for forms had one round unless the method says two, and it can miss a lower one, above all in a glass. After one round, a harder search put some charge over 0.1 eV lower in r²SCAN in 18 of 70 random defects, by 0.55 eV on average (19% of those formation energies) and up to 1.3. After two, a third round did so in 8 of 50 others, by 0.47 eV on average (23% of those formation energies) and up to 1.0. A state with fewer than two unpaired electrons had our DFT code's light search for lower electronic states, and its standard one lowered none of 180 such states. In 139 defects, VASP's r²SCAN levels on the same structures differed by 0.02 eV on average (0.8% of the first layer's HSE06 gap). In 73 cases drawn at random, a wider search from another seed found a passivated form over 0.1 eV lower in r²SCAN for 21, by up to 3.44 eV (74% of its binding energy). In 69 cases, VASP's r²SCAN binding energy on the same structures differed by 0.03 eV on average (0.5%).", "notes": ["Bare: No vacancy was annealed. An ionic glass can close up around an ionised one, so charge +2 may reach lower forms, which would raise its levels. In two bulk cells of amorphous IGZO, anneals gained 0.5 to 0.9 eV, though much of that may have been the glass's own ageing.", "Bare: A level within about 1 eV of an edge of amorphous ZrO₂ may be that of a carrier which the glass traps by itself, beside the defect.", "With the passivant: None of the other charges that were tried gave HSE06 a deep level in that range. This cell can't show a shallow level.", "Bare: In a separate study of the same states, a cell of twice the area moved HSE06's level +2/+1 by +1.11 eV (22% of the gap). So the levels aren't converged to better than that."], "conventions": "Edges, levels and orbitals count from each functional's own valence edge of amorphous ZrO₂, where that layer comes nearest to the bare defect. A built-in field makes that edge vary with depth, which moves any energy that changes the charge. A binding energy is what it takes to remove the passivant, and a reaction energy is negative where passivation gives energy off. An energy at an edge or at mid-gap has the Fermi level there in amorphous ZrO₂, and each defect in its lowest held charge. Atoms keep their numbers in the clean stack, added ones follow those, and z runs across the layers. Each near atom is at its periodic image nearest the defect, so a bond may cross the cell's edge. An IAO charge is an atom's charge in our DFT code's intrinsic atomic orbitals.", "band_edges_eV": {"HSE06": {"amorphous ZrO₂": {"valence": 0.0, "conduction": 5.06}, "amorphous Al₂O₃": {"valence": -0.05, "conduction": 5.39}}, "HISS": {"amorphous ZrO₂": {"valence": 0.0, "conduction": 5.85}, "amorphous Al₂O₃": {"valence": -0.12, "conduction": 6.39}}, "TASK": {"amorphous ZrO₂": {"valence": 0.0, "conduction": 4.67}, "amorphous Al₂O₃": {"valence": 0.02, "conduction": 6.14}}, "r²SCAN": {"amorphous ZrO₂": {"valence": 0.0, "conduction": 3.99}, "amorphous Al₂O₃": {"valence": 0.04, "conduction": 4.41}}}, "binding_energy_eV": {"against a free F atom": {"with both in charge +1": {"HSE06": 6.19, "HISS": 6.43, "r²SCAN": 6.48}, "at the conduction edge": {"HSE06": 5.14, "HISS": 5.23, "r²SCAN": 5.77}}}, "effect on the gap of amorphous ZrO₂": {"bare, it has a deep level in the gap; with the passivant, it has the charge +1 across the gap, as a fixed charge or an ionised donor": ["HSE06", "HISS", "r²SCAN"]}, "lowest_held_charges_as_the_Fermi_level_rises_through_that_gap": {"bare": {"HSE06": ["+2", "+1", "0"], "HISS": ["+2", "+1", "0"], "TASK": ["+2", "0"], "r²SCAN": ["+2", "+1", "0"]}, "passivated": {"HSE06": ["+1"], "HISS": ["+1"], "r²SCAN": ["+1"]}}, "charge_transition_levels_eV": {"bare": {"+1/0": {"HSE06": 4.02, "HISS": 4.66, "TASK": 3.56, "r²SCAN": 3.28}}, "passivated": "No deep level was found."}, "agreement_of_the_functionals": {"spread_of_the_binding_energy_at_mid-gap": "0.54 eV, or 11% of HSE06's binding energy", "all_give_the_reaction_with_the_elements_one_sign": true, "all_give_one_effect_on_the_gap": true}, "bare_at_mid-gap_in_HSE06": [{"charge": "+2", "net_spin_moment_mu_B": 0, "atoms": [{"atom": "Zr2", "bonds_angstrom": {"O48": 1.98, "O226": 2.006, "O221": 2.077, "O247": 2.085, "O50": 2.139}, "iao_charge": 1.66, "iao_charge_in_the_clean_stack": 1.62}, {"atom": "Zr17", "bonds_angstrom": {"O197": 2.037, "O50": 2.07, "O201": 2.106, "O85": 2.116, "O93": 2.16, "O81": 2.286}, "iao_charge": 1.7, "iao_charge_in_the_clean_stack": 1.7}, {"atom": "Zr12", "bonds_angstrom": {"O53": 2.035, "O104": 2.092, "O64": 2.115, "O93": 2.132, "O54": 2.146, "O48": 2.159}, "iao_charge": 1.63, "iao_charge_in_the_clean_stack": 1.6}, {"atom": "Zr4", "bonds_angstrom": {"O77": 2.049, "O250": 2.119, "O54": 2.133, "O41": 2.134, "O114": 2.161, "O246": 2.261, "O234": 2.51}, "iao_charge": 1.61, "iao_charge_in_the_clean_stack": 1.61}, {"atom": "O53", "bonds_angstrom": {"Zr27": 2.001, "Zr12": 2.035}, "bond_angles_degrees": [123.4], "iao_charge": -0.79, "iao_charge_in_the_clean_stack": -0.8}, {"atom": "Zr7", "bonds_angstrom": {"O102": 2.044, "O249": 2.055, "O84": 2.076, "O207": 2.115, "O109": 2.177, "O193": 2.236, "O114": 2.718}, "iao_charge": 1.56, "iao_charge_in_the_clean_stack": 1.57}, {"atom": "O52", "bonds_angstrom": {"Zr9": 2.098, "Zr5": 2.12, "Zr36": 2.343, "Zr16": 2.344}, "bond_angles_degrees": [93.5, 98.6, 103.5, 104.8, 122.1, 136.4], "iao_charge": -0.81, "iao_charge_in_the_clean_stack": -0.8}, {"atom": "Zr16", "bonds_angstrom": {"O175": 1.977, "O70": 2.056, "O84": 2.091, "O72": 2.164, "O59": 2.205, "O52": 2.344}, "iao_charge": 1.63, "iao_charge_in_the_clean_stack": 1.61}], "distances_across_the_defect_angstrom": {"Zr2–Zr12": 3.68, "Zr2–Zr17": 3.77, "Zr17–Zr12": 3.96}, "new_bonds_angstrom": {"Zr4–O234": 2.51, "Zr19–O215": 2.23, "Zr31–O99": 2.43, "Zr36–O52": 2.34}, "broken_bonds_angstrom": {"Zr4–O53": 3.01, "Zr7–O52": 3.53, "Zr16–O99": 2.92, "Zr20–O194": 2.9, "Zr33–O215": 2.91, "Zr36–O184": 3.23, "Zr40–O50": 3.28}, "largest_move_of_a_host_atom_angstrom": {"within 5 Å": 0.77, "beyond": 0.79}, "localised_orbitals": [{"eV": 4.69, "spin": "both", "filling": 0.0, "share_on_the_near_atoms": 0.52, "largest_shares": {"Zr2": 0.25, "Zr15": 0.1, "Zr17": 0.08, "Zr40": 0.07}}], "included_correction_for_periodic_images_eV": 0.14}], "passivated_in_HSE06": [{"charge": "+1", "net_spin_moment_mu_B": 0, "atoms": [{"atom": "F251", "bonds_angstrom": {"Zr2": 2.2, "Zr17": 2.23, "Zr12": 2.543}, "bond_angles_degrees": [89.7, 105.1, 106.4], "iao_charge": -0.51}], "new_bonds_angstrom": {"Zr2–F251": 2.2, "Zr12–F251": 2.54, "Zr17–F251": 2.23}, "largest_move_of_a_host_atom_angstrom": {"within 5 Å": 0.17, "beyond": 0.11}, "included_correction_for_periodic_images_eV": 0.05, "near_atoms_angstrom": {"F251": [0.0, 0.0, 0.0], "Zr2": [0.8, -1.96, -0.6], "Zr17": [-2.22, -0.18, -0.05], "O50": [-1.31, -1.66, -1.28], "O48": [1.95, -0.6, -1.46], "Zr12": [0.64, 0.94, -2.27], "O93": [-1.44, 1.2, -1.8], "O100": [-0.17, -0.97, 2.46], "O81": [-1.62, 1.31, 1.7], "Al172": [-0.15, 0.86, 2.76], "O64": [2.09, 1.81, -1.0], "O196": [0.51, 2.49, 2.15], "O221": [-0.46, -3.26, 0.53], "O201": [-2.59, -1.69, 1.34], "Al148": [-0.98, 3.08, 1.24], "Al123": [-0.94, -2.59, 2.14], "O117": [-0.01, 3.49, -0.22]}}], "higher_forms_with_the_passivant": {"charge +1": {"r²SCAN": [{"eV_higher": 0.32, "net_spin_moment_mu_B": 0, "new_bonds_angstrom": {"Zr2–O82": 2.78, "Zr12–O50": 2.25, "Zr12–F251": 2.38, "Zr17–F251": 2.29, "Zr22–O53": 2.35, "Zr40–O111": 2.55, "Al148–F251": 2.01}, "broken_bonds_angstrom": {"Zr15–O50": 3.39, "Zr17–O93": 3.01, "Zr40–O50": 3.6, "O96–Al146": 2.44}}, {"eV_higher": 1.21, "net_spin_moment_mu_B": 0, "new_bonds_angstrom": {"Zr22–O94": 2.76, "Zr22–F251": 2.29, "Zr24–F251": 2.18}, "broken_bonds_angstrom": {"Zr40–O50": 3.24}}]}}, "charges_tried_and_not_held_with_the_passivant": {"HSE06": {"0": "an electron lay in the stack's own empty states, wholly or in part"}, "r²SCAN": {"+3": "a hole lay in the stack's own filled states, wholly or in part", "+2": "the charge or a change of bonds went elsewhere in the stack", "0": "an electron lay in the stack's own empty states, wholly or in part"}}, "run_times": ["r²SCAN relaxation in our DFT code, 11 runs (249 to 250 atoms): 46 to 638 s each on 16 vCPUs (AMD EPYC, Intel Xeon).", "search of the defect's forms with the learned potential PET-MAD, 4 runs (249 to 250 atoms): 169 to 410 s each on 16 vCPUs (AMD EPYC, Intel Xeon).", "r²SCAN single point with a search for lower states in our DFT code, 4 runs (249 to 250 atoms): 138 to 527 s each on 16 vCPUs (AMD EPYC, Intel Xeon).", "r²SCAN rough single points on the proposed forms in our DFT code, 4 runs (249 to 250 atoms): 35 to 126 s each on 16 vCPUs (Intel Xeon).", "relaxations with a learned potential, and not DFT, 8 runs (249 to 250 atoms): 5 to 19 s each on one shared H100.", "HSE06 relaxation in our DFT code, 4 runs (249 to 250 atoms): 357 to 3,958 s each on 16 vCPUs (AMD EPYC, Intel Xeon).", "HSE06 single point with a search for lower states in our DFT code, 4 runs (249 to 250 atoms): 613 to 3,013 s each on 32 vCPUs (AMD EPYC, Intel Xeon).", "HSE06 relaxation in our DFT code, 3 runs (249 to 250 atoms): 21 to 54 s each on one H100.", "HISS single point with a search for lower states in our DFT code, 4 runs (249 to 250 atoms): 54 to 114 s each on one H100.", "HISS single point with a search for lower states in our DFT code (250 atoms): 638 s on 32 vCPUs (AMD EPYC).", "TASK single point with a search for lower states in our DFT code, 4 runs (249 to 250 atoms): 159 to 1,135 s each on 16 vCPUs (AMD EPYC, Intel Xeon).", "r²SCAN relaxation in our DFT code, 11 runs (250 atoms): 12 to 28 s each on one H100.", "r²SCAN single point with a search for lower states in our DFT code (250 atoms): 13 s on one H100.", "HSE06 single point with a search for lower states in our DFT code (250 atoms): 40 s on one H100."]}